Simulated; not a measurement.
{"material": "Si₀.₁₅₆₂₅Ge₀.₈₄₃₇₅/Si₀.₃₄₃₇₅Ge₀.₆₅₆₂₅ on Ge(001)", "family": "junctions of silicon, germanium and tin", "design": {"substrate": "Ge", "face": "001", "first": "Si0.15625Ge0.84375", "second": "Si0.34375Ge0.65625"}, "junction": "Si₀.₁₅₆₂₅Ge₀.₈₄₃₇₅/Si₀.₃₄₃₇₅Ge₀.₆₅₆₂₅ on Ge(001)", "substrate": "Ge", "face": "001", "method": "VASP. Each layer is strained to the substrate's lattice and relaxed in r²SCAN+rVV10. Its band edges are HSE06's, plus the shift that spin–orbit coupling gives the valence edge in r²SCAN. A superlattice of the two, relaxed in r²SCAN, lines them up. An alloy's conduction edge is the centre of its lowest unfolded valley. Its valence edge comes from the centre of its cell's three top levels, split again by the standard three-band formula, with its parents' calculated splitting under this strain and the cell's own strength of spin–orbit coupling.", "check_against_measurements": {"summary": "Against 19 measured junctions on (001), the barrier for holes missed by 0.10 eV on average, which passed narrowly. Most were measured by only one laboratory each, 17 have pure silicon as one side, and only three differ in tin, by up to 10%. The four barriers for electrons all join silicon to alloys with at most 35% germanium, so those in germanium-rich or tin alloys are unchecked, as are junctions of germanium with its tin alloys, the (110) face and the gaps.", "properties": {"barrier for holes": {"bar": "met", "least_change_taken_as_resolved": "0.2 eV"}, "barrier for electrons": {"bar": "missed, with only four measured junctions against the six needed, though those were 0.05 eV off on average", "least_change_taken_as_resolved": "0.2 eV"}}}, "limits": "The atoms are at rest and the interfaces abrupt. Each layer is taken as coherent and uniform, whether or not it could be grown so. This method's gaps are mostly too small, by up to about 0.3 eV in cubic III–V compounds, 0.5 in cubic II–VI ones and 0.9 in ZnO, so it can close a narrow gap that is really open. Against the centre of the top levels in cells of 256 atoms, in r²SCAN without spin–orbit coupling, an alloy's valence edge was mostly within 0.04 eV, but up to 0.12 too low in alloys of very unlike anions, whose highest, partly localised level lay up to 0.18 above it. The small cell also mixes the valleys, so the conduction edge can lie 0.3 eV above the cell's lowest level, and is then uncertain by about 0.1.", "definition": "A barrier is the step in energy that a carrier meets in passing from the first layer into the second, as the mean of the superlattice's two interfaces. For electrons it is the second layer's conduction edge less the first's, and for holes the first layer's valence edge less the second's.", "barriers_eV": {"HSE06": {"electrons": -0.209, "holes": 0.075}, "HSE06 with spin–orbit coupling": {"electrons": -0.209, "holes": 0.103}}, "alignment_as_calculated": "of type II, with electrons in the second layer and holes in the first, whose edges lie 0.63 eV apart, though its smaller barrier is near enough to zero for the method's error to change the type", "first_layer": {"material": "Si0.15625Ge0.84375", "cell": "one special quasirandom structure of 32 atoms", "unstrained_a_by_Vegards_law_A": 5.616, "mean_strain_in_plane_percent": 0.61, "strain_along_growth_axis_percent": -0.6, "mean_tensile_stress_in_plane_GPa": 1.0, "mean_bond_lengths_A": {"Ge–Ge": 2.449, "Si–Ge": 2.409, "Si–Si": 2.371}, "band_gap_eV": {"HSE06": 0.906, "HSE06 with spin–orbit coupling": 0.844}, "HSE06_valleys_above_conduction_edge_eV": {"L": [0.0, 0.01, 0.0, 0.01], "Δ": [0.13, 0.13, 0.0], "X": [0.24, 0.26, 0.14], "Γ": [0.35]}, "splitting_of_top_two_valence_bands_from_its_parents_under_this_strain_eV": 0.058, "small_cells_own_highest_level_above_the_valence_edge_eV": 0.003, "structure_before_relaxing": {"cell_A": [[7.99, 0.0, 0.0], [0.0, 7.99, 0.0], [0.0, 0.0, 11.168]], "symbols": ["Si", "Ge", "Ge", "Ge", "Si", "Ge", "Ge", "Ge", "Ge", "Ge", "Ge", "Ge", "Si", "Ge", "Ge", "Ge", "Ge", "Ge", "Si", "Si", "Ge", "Ge", "Ge", "Ge", "Ge", "Ge", "Ge", "Ge", "Ge", "Ge", "Ge", "Ge"], "positions_A": [[0.0, 0.0, 0.698], [1.998, 0.0, 2.094], [1.998, 1.998, 3.49], [0.0, 1.998, 4.886], [0.0, 0.0, 6.282], [1.998, 0.0, 7.678], [1.998, 1.998, 9.074], [0.0, 1.998, 10.47], [0.0, 3.995, 0.698], [1.998, 3.995, 2.094], [1.998, 5.993, 3.49], [0.0, 5.993, 4.886], [0.0, 3.995, 6.282], [1.998, 3.995, 7.678], [1.998, 5.993, 9.074], [0.0, 5.993, 10.47], [3.995, 0.0, 0.698], [5.993, 0.0, 2.094], [5.993, 1.998, 3.49], [3.995, 1.998, 4.886], [3.995, 0.0, 6.282], [5.993, 0.0, 7.678], [5.993, 1.998, 9.074], [3.995, 1.998, 10.47], [3.995, 3.995, 0.698], [5.993, 3.995, 2.094], [5.993, 5.993, 3.49], [3.995, 5.993, 4.886], [3.995, 3.995, 6.282], [5.993, 3.995, 7.678], [5.993, 5.993, 9.074], [3.995, 5.993, 10.47]]}, "structure_after_relaxing": {"cell_A": [[7.99, 0.0, 0.0], [0.0, 7.99, 0.0], [0.0, 0.0, 11.165]], "symbols": ["Si", "Ge", "Ge", "Ge", "Si", "Ge", "Ge", "Ge", "Ge", "Ge", "Ge", "Ge", "Si", "Ge", "Ge", "Ge", "Ge", "Ge", "Si", "Si", "Ge", "Ge", "Ge", "Ge", "Ge", "Ge", "Ge", "Ge", "Ge", "Ge", "Ge", "Ge"], "positions_A": [[-0.005, 0.009, 0.712], [1.97, 0.006, 2.082], [2.013, 1.993, 3.518], [-0.028, 1.998, 4.908], [-0.004, 0.005, 6.274], [1.973, 0.009, 7.64], [1.983, 1.993, 9.065], [-0.0, 1.969, 10.492], [-0.005, 3.986, 0.712], [1.997, 3.99, 2.106], [1.984, 5.998, 3.495], [-0.001, 5.993, 4.932], [-0.004, 3.99, 6.275], [1.969, 3.986, 7.647], [1.987, 5.997, 9.059], [-0.005, 6.021, 10.498], [4.0, 0.004, 0.703], [6.02, 0.032, 2.107], [5.979, 1.993, 3.517], [4.022, 1.993, 4.856], [4.001, 0.032, 6.251], [6.018, 0.004, 7.647], [6.007, 1.993, 9.065], [3.995, 1.997, 10.453], [3.999, 3.991, 0.703], [5.992, 3.963, 2.129], [6.006, 5.997, 3.495], [3.996, 5.997, 4.877], [4.0, 3.963, 6.251], [6.022, 3.991, 7.654], [6.003, 5.997, 9.059], [3.999, 5.993, 10.459]]}}, "second_layer": {"material": "Si0.34375Ge0.65625", "cell": "one special quasirandom structure of 32 atoms", "unstrained_a_by_Vegards_law_A": 5.575, "mean_strain_in_plane_percent": 1.35, "strain_along_growth_axis_percent": -1.18, "mean_tensile_stress_in_plane_GPa": 2.2, "mean_bond_lengths_A": {"Ge–Ge": 2.452, "Si–Ge": 2.415, "Si–Si": 2.376}, "band_gap_eV": {"HSE06": 0.772, "HSE06 with spin–orbit coupling": 0.737}, "HSE06_valleys_above_conduction_edge_eV": {"Δ": [0.27, 0.26, 0.0], "X": [0.38, 0.38, 0.14], "L": [0.29, 0.27, 0.27, 0.29], "Γ": [0.93]}, "splitting_of_top_two_valence_bands_from_its_parents_under_this_strain_eV": 0.14, "small_cells_own_highest_level_above_the_valence_edge_eV": -0.0, "structure_before_relaxing": {"cell_A": [[7.99, 0.0, 0.0], [0.0, 7.99, 0.0], [0.0, 0.0, 11.011]], "symbols": ["Ge", "Ge", "Ge", "Si", "Si", "Ge", "Ge", "Ge", "Ge", "Ge", "Si", "Ge", "Si", "Si", "Si", "Ge", "Ge", "Ge", "Ge", "Ge", "Si", "Si", "Ge", "Ge", "Ge", "Si", "Si", "Ge", "Ge", "Ge", "Si", "Ge"], "positions_A": [[0.0, 0.0, 0.688], [1.998, 0.0, 2.065], [1.998, 1.998, 3.441], [0.0, 1.998, 4.817], [0.0, 0.0, 6.194], [1.998, 0.0, 7.57], [1.998, 1.998, 8.946], [0.0, 1.998, 10.323], [0.0, 3.995, 0.688], [1.998, 3.995, 2.065], [1.998, 5.993, 3.441], [0.0, 5.993, 4.817], [0.0, 3.995, 6.194], [1.998, 3.995, 7.57], [1.998, 5.993, 8.946], [0.0, 5.993, 10.323], [3.995, 0.0, 0.688], [5.993, 0.0, 2.065], [5.993, 1.998, 3.441], [3.995, 1.998, 4.817], [3.995, 0.0, 6.194], [5.993, 0.0, 7.57], [5.993, 1.998, 8.946], [3.995, 1.998, 10.323], [3.995, 3.995, 0.688], [5.993, 3.995, 2.065], [5.993, 5.993, 3.441], [3.995, 5.993, 4.817], [3.995, 3.995, 6.194], [5.993, 3.995, 7.57], [5.993, 5.993, 8.946], [3.995, 5.993, 10.323]]}, "structure_after_relaxing": {"cell_A": [[7.99, 0.0, 0.0], [0.0, 7.99, 0.0], [0.0, 0.0, 11.018]], "symbols": ["Ge", "Ge", "Ge", "Si", "Si", "Ge", "Ge", "Ge", "Ge", "Ge", "Si", "Ge", "Si", "Si", "Si", "Ge", "Ge", "Ge", "Ge", "Ge", "Si", "Si", "Ge", "Ge", "Ge", "Si", "Si", "Ge", "Ge", "Ge", "Si", "Ge"], "positions_A": [[0.004, -0.017, 0.681], [1.989, -0.03, 2.094], [1.968, 1.989, 3.489], [-0.003, 2.0, 4.881], [-0.028, 0.01, 6.192], [1.994, -0.026, 7.542], [1.993, 2.025, 8.922], [-0.005, 1.999, 10.332], [-0.031, 4.015, 0.706], [1.994, 4.023, 2.1], [1.993, 5.999, 3.468], [-0.003, 5.989, 4.826], [0.025, 3.984, 6.198], [1.967, 4.021, 7.563], [1.989, 5.968, 8.911], [-0.005, 5.992, 10.27], [3.991, -0.014, 0.687], [6.001, -0.028, 2.093], [6.024, 2.025, 3.468], [4.0, 1.974, 4.861], [4.024, -0.016, 6.212], [5.997, -0.027, 7.54], [5.996, 1.967, 8.914], [3.999, 2.003, 10.327], [4.026, 4.01, 0.712], [5.997, 4.023, 2.1], [5.998, 5.968, 3.447], [4.0, 6.016, 4.803], [3.968, 4.011, 6.219], [6.023, 4.021, 7.562], [6.0, 6.02, 8.905], [3.999, 5.988, 10.265]]}}, "superlattice_before_relaxing": {"cell_A": [[7.99, 0.0, 0.0], [0.0, 7.99, 0.0], [0.0, 0.0, 33.274]], "symbols": ["Si", "Ge", "Ge", "Ge", "Si", "Ge", "Ge", "Ge", "Ge", "Ge", "Ge", "Ge", "Si", "Ge", "Ge", "Ge", "Ge", "Ge", "Si", "Si", "Ge", "Ge", "Ge", "Ge", "Ge", "Ge", "Ge", "Ge", "Ge", "Ge", "Ge", "Ge", "Si", "Ge", "Ge", "Ge", "Ge", "Ge", "Ge", "Ge", "Ge", "Ge", "Si", "Si", "Ge", "Ge", "Ge", "Ge", "Ge", "Ge", "Ge", "Si", "Si", "Ge", "Ge", "Ge", "Ge", "Ge", "Si", "Ge", "Si", "Si", "Si", "Ge", "Ge", "Ge", "Ge", "Ge", "Si", "Si", "Ge", "Ge", "Ge", "Si", "Si", "Ge", "Ge", "Ge", "Si", "Ge", "Ge", "Ge", "Ge", "Si", "Ge", "Ge", "Si", "Ge", "Ge", "Ge", "Ge", "Ge", "Ge", "Si", "Si", "Ge"], "positions_A": [[7.985, 0.009, 0.712], [1.97, 0.006, 2.082], [2.013, 1.993, 3.518], [7.963, 1.998, 4.908], [7.986, 0.005, 6.274], [1.973, 0.009, 7.64], [1.983, 1.993, 9.065], [7.99, 1.969, 10.492], [7.985, 3.986, 0.712], [1.997, 3.99, 2.106], [1.984, 5.998, 3.495], [7.989, 5.993, 4.932], [7.986, 3.99, 6.275], [1.969, 3.986, 7.647], [1.987, 5.997, 9.059], [7.986, 6.021, 10.498], [4.0, 0.004, 0.703], [6.02, 0.032, 2.107], [5.979, 1.993, 3.517], [4.022, 1.993, 4.856], [4.001, 0.032, 6.251], [6.018, 0.004, 7.647], [6.007, 1.993, 9.065], [3.995, 1.997, 10.453], [3.999, 3.991, 0.703], [5.992, 3.963, 2.129], [6.006, 5.997, 3.495], [3.996, 5.997, 4.877], [4.0, 3.963, 6.251], [6.022, 3.991, 7.654], [6.003, 5.997, 9.059], [3.999, 5.993, 10.459], [7.985, 0.009, 11.877], [1.97, 0.006, 13.247], [2.013, 1.993, 14.683], [7.963, 1.998, 16.073], [7.985, 3.986, 11.876], [1.997, 3.99, 13.271], [1.984, 5.998, 14.659], [7.989, 5.993, 16.097], [4.0, 0.004, 11.868], [6.02, 0.032, 13.271], [5.979, 1.993, 14.682], [4.022, 1.993, 16.021], [3.999, 3.991, 11.868], [5.992, 3.963, 13.294], [6.006, 5.997, 14.66], [3.996, 5.997, 16.042], [0.004, 7.973, 17.428], [1.989, 7.961, 18.841], [1.968, 1.989, 20.237], [7.987, 2.0, 21.628], [7.962, 0.01, 22.939], [1.994, 7.964, 24.289], [1.993, 2.025, 25.669], [7.985, 1.999, 27.08], [7.959, 4.015, 17.454], [1.994, 4.023, 18.848], [1.993, 5.999, 20.215], [7.987, 5.989, 21.574], [0.025, 3.984, 22.945], [1.967, 4.021, 24.31], [1.989, 5.968, 25.658], [7.986, 5.992, 27.017], [3.991, 7.977, 17.435], [6.001, 7.962, 18.84], [6.024, 2.025, 20.215], [4.0, 1.974, 21.608], [4.024, 7.974, 22.959], [5.997, 7.963, 24.287], [5.996, 1.967, 25.661], [3.999, 2.003, 27.074], [4.026, 4.01, 17.459], [5.997, 4.023, 18.848], [5.998, 5.968, 20.194], [4.0, 6.016, 21.55], [3.968, 4.011, 22.966], [6.023, 4.021, 24.309], [6.0, 6.02, 25.652], [3.999, 5.988, 27.012], [0.004, 7.973, 28.446], [1.989, 7.961, 29.859], [1.968, 1.989, 31.255], [7.987, 2.0, 32.646], [7.959, 4.015, 28.472], [1.994, 4.023, 29.866], [1.993, 5.999, 31.233], [7.987, 5.989, 32.592], [3.991, 7.977, 28.453], [6.001, 7.962, 29.858], [6.024, 2.025, 31.233], [4.0, 1.974, 32.626], [4.026, 4.01, 28.477], [5.997, 4.023, 29.866], [5.998, 5.968, 31.212], [4.0, 6.016, 32.568]]}, "superlattice_after_relaxing": {"cell_A": [[7.99, 0.0, 0.0], [0.0, 7.99, 0.0], [0.0, 0.0, 33.274]], "symbols": ["Si", "Ge", "Ge", "Ge", "Si", "Ge", "Ge", "Ge", "Ge", "Ge", "Ge", "Ge", "Si", "Ge", "Ge", "Ge", "Ge", "Ge", "Si", "Si", "Ge", "Ge", "Ge", "Ge", "Ge", "Ge", "Ge", "Ge", "Ge", "Ge", "Ge", "Ge", "Si", "Ge", "Ge", "Ge", "Ge", "Ge", "Ge", "Ge", "Ge", "Ge", "Si", "Si", "Ge", "Ge", "Ge", "Ge", "Ge", "Ge", "Ge", "Si", "Si", "Ge", "Ge", "Ge", "Ge", "Ge", "Si", "Ge", "Si", "Si", "Si", "Ge", "Ge", "Ge", "Ge", "Ge", "Si", "Si", "Ge", "Ge", "Ge", "Si", "Si", "Ge", "Ge", "Ge", "Si", "Ge", "Ge", "Ge", "Ge", "Si", "Ge", "Ge", "Si", "Ge", "Ge", "Ge", "Ge", "Ge", "Ge", "Si", "Si", "Ge"], "positions_A": [[7.977, 0.031, 0.689], [1.962, 0.008, 2.073], [2.012, 1.99, 3.516], [7.964, 1.997, 4.91], [7.987, 0.006, 6.276], [1.973, 0.008, 7.64], [1.983, 1.993, 9.062], [7.991, 1.969, 10.494], [7.982, 3.962, 0.7], [1.989, 3.989, 2.109], [1.975, 6.001, 3.49], [7.99, 5.994, 4.937], [7.988, 3.989, 6.275], [1.969, 3.987, 7.646], [1.986, 5.997, 9.058], [7.987, 6.021, 10.502], [4.007, -0.004, 0.717], [6.027, 0.034, 2.111], [5.98, 1.992, 3.522], [4.021, 1.992, 4.856], [4.0, 0.03, 6.25], [6.019, 0.003, 7.646], [6.008, 1.992, 9.063], [3.994, 1.995, 10.446], [4.001, 3.998, 0.728], [6.0, 3.962, 2.137], [6.014, 5.998, 3.496], [3.994, 5.999, 4.868], [4.0, 3.966, 6.248], [6.023, 3.992, 7.652], [6.004, 5.998, 9.06], [3.998, 5.995, 10.455], [7.988, 0.01, 11.886], [1.977, 0.008, 13.258], [2.025, 2.0, 14.694], [7.957, 2.008, 16.048], [7.986, 3.985, 11.882], [2.007, 3.988, 13.268], [2.0, 5.991, 14.662], [7.985, 5.984, 16.056], [3.997, 0.006, 11.863], [6.013, 0.034, 13.268], [5.968, 1.995, 14.68], [4.029, 1.997, 16.048], [3.999, 3.989, 11.856], [5.982, 3.962, 13.289], [5.992, 5.996, 14.65], [4.002, 5.995, 16.066], [-0.008, 7.991, 17.44], [1.992, 7.981, 18.838], [1.968, 1.986, 20.261], [7.988, 2.001, 21.646], [7.963, 0.005, 22.94], [1.993, 7.961, 24.29], [1.992, 2.026, 25.666], [7.986, 1.997, 27.079], [7.961, 3.997, 17.481], [2.003, 4.004, 18.859], [2.0, 6.003, 20.199], [7.991, 5.988, 21.563], [0.027, 3.989, 22.947], [1.965, 4.024, 24.312], [1.988, 5.967, 25.657], [7.986, 5.995, 27.012], [4.006, 8.024, 17.441], [6.001, 7.975, 18.862], [6.026, 2.027, 20.242], [4.001, 1.973, 21.626], [4.024, 7.971, 22.965], [5.998, 7.96, 24.287], [5.996, 1.966, 25.659], [3.997, 2.005, 27.072], [4.029, 3.963, 17.455], [5.991, 4.01, 18.859], [5.993, 5.965, 20.193], [3.998, 6.018, 21.55], [3.966, 4.015, 22.971], [6.024, 4.024, 24.31], [6.0, 6.021, 25.651], [3.998, 5.986, 27.006], [0.007, 7.969, 28.448], [1.995, 7.954, 29.863], [1.967, 1.995, 31.238], [7.983, 1.975, 32.613], [7.956, 4.018, 28.461], [1.986, 4.029, 29.857], [1.991, 5.992, 31.246], [7.977, 6.015, 32.6], [3.986, 7.972, 28.443], [5.993, 7.957, 29.844], [6.022, 2.019, 31.212], [4.0, 2.002, 32.601], [4.027, 4.014, 28.477], [6.002, 4.027, 29.861], [5.997, 5.972, 31.209], [4.006, 5.987, 32.572]]}, "run_times": ["r²SCAN+rVV10 relaxation of a strained layer in VASP, 2 runs (32 atoms): 1,433 to 1,752 s each on 16 vCPUs (AMD EPYC, Intel Xeon).", "r²SCAN and HSE06 levels of a strained layer in VASP, 2 runs (32 atoms): 2,561 to 3,669 s each on 16 vCPUs (AMD EPYC).", "r²SCAN levels of a strained layer, without and with spin–orbit coupling, in VASP, 2 runs (32 atoms): 534 to 1,397 s each on 16 vCPUs (AMD EPYC).", "r²SCAN relaxation of the superlattice in VASP (96 atoms): 1,891 s on 60 vCPUs (AMD EPYC)."]}